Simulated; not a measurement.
{"formula": "Ge", "space_group": "P6_3/mmc", "property": "point defect", "of": {"defect": "Si on Ge's site"}, "method": {"name": "r²SCAN supercell at one k-point, searched from several starting structures in PBEsol, corrected for its size, and set against HSE06's band edges", "program": "VASP 6.6.1, with our DFT code for the band edges and the permittivity, and pydefect 0.10.1 for the correction", "known_error": "This sort of defect wasn't checked systematically, but donors' levels deeper than 0.1 eV were 0.4 eV from measured ones on average, and anion vacancies' 0.6 eV; formation energies were 0.5 eV off for Schottky and Frenkel pairs, nearly all in halides, and a like calculation of neutral oxygen vacancies was 0.8 eV off; those tests had no host whose gap r²SCAN closes."}, "notes": ["Charges from +2 to −2 were calculated, in a supercell of 48 atoms whose images lie 10.4 Å apart. There, at one mean-value k-point, away from Γ, VASP relaxed 13 defect structures with PBEsol, and then, with r²SCAN, the best at each charge that the defect held. A relaxation stops, often at its first step in the second functional, once it is predicted to gain under 4 meV more in the first or 8 meV in the second, and that gain is counted. One that runs out of steps may have up to 50 meV left. The size correction (after Kumagai and Oba) uses a static permittivity of 13.9 to 15.6 by axis, from our DFT code's perturbation theory with r²SCAN. That functional gives this crystal a direct gap of only 0.10 eV, so the permittivity is a rough one, from a coarse k-mesh that avoids the points of high symmetry.", "Only the nearest neighbours are listed, so longer bonds may be left out."], "caution": "The crystal's structure or ground state is in some doubt; see the notes after the results.", "structure": {"cell": {"a": 3.996, "c": 6.603}, "sites": [["Ge", "4f", "1/3", "2/3", 0.063]], "relaxed_in": "r²SCAN", "starting_structure": "a calculated one from the Materials Project"}, "values": {"host_band_gap_eV": 0.39, "stable_charges": [0], "transition_levels": [], "formation_energy_with_fermi_level_at_valence_band_top_eV": {"0": 0.05}, "formation_energy_with_fermi_level_in_mid_gap_eV": 0.05, "growth_for_these_energies": {"favours_the_defect": "most", "chemical_potentials_from_elements_at_0_K_eV": {"Si": 0.0, "Ge": 0.0}, "in_equilibrium_with": ["the phases into which the crystal would decompose, in its place", "elemental Si"]}}, "ground_state": {"method": "r²SCAN", "program": "our DFT code", "energy_above_hull_meV_per_atom": 16, "magnetic_order": "none"}, "notes_on_the_results": {"notes": ["Aligned by the mean electrostatic potential, HSE06's valence-band top lies 0.11 eV below r²SCAN's, and its conduction-band bottom 0.17 eV above r²SCAN's, whose gap is 0.11 eV with the supercell's settings. Unless it is said below, a deep level stays put while those edges move, so its depth changes by that edge's shift.", "The defect is neutral at every Fermi level, with no level in the gap.", "At a charge of 0, it has 4 Ge at 2.40 to 2.43 Å, where Ge had 4 Ge at 2.46 Å.", "These energies put the crystal 16 meV per atom above its competing phases of other formulas, which is within the functional's error, so it is taken as level with them, which narrows the chemical potentials' range or fixes them.", "The remaining notes are on the crystal's structure and ground state.", "Another structure of this formula, a measured one (COD 9011999) in space group Fd-3m, lies 15 meV per atom below the crystal.", "In r²SCAN, a gap as narrow as this crystal's is often half the real one, or less."]}, "run_times": {"this_property": ["Our DFT code, r²SCAN single point, 2 runs (4 atoms): 5 s (144 k-points) and 12 s (2,890 k-points) on 4 vCPUs (AMD EPYC).", "Our DFT code, HSE06 single point with band energies, 3 runs (4 atoms, 196 k-points): from 17 s (bands at 1 k-point) to 19 s (bands at 3 k-points) on 16 vCPUs (AMD EPYC), summing to 55 s.", "Our DFT code, r²SCAN single point with band energies (4 atoms, 320 k-points, bands at 4 k-points): 4 s on 4 vCPUs (AMD EPYC).", "Our DFT code, r²SCAN DFPT permittivity and Born charges with their ground state (4 atoms, 144 k-points): 2.2 min on 4 vCPUs (AMD EPYC).", "Our DFT code, r²SCAN DFPT Γ-point phonons with their ground state (4 atoms, 144 k-points): 3.0 min on 4 vCPUs (AMD EPYC).", "pydefect, finite-size charge corrections, 12 runs: 2 s each on 4 vCPUs (AMD EPYC), summing to 24 s.", "Its runs, timed or not, include those on the perfect crystal, and any on an element, but not those behind its hull of competing phases."]}}